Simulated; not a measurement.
{"formula": "Sr3PbTe4", "space_group": "P4/mmm", "property": "spin–orbit splittings at the band edges", "method": {"name": "r²SCAN with spin–orbit coupling", "program": "dft", "known_error": "In our tests on 11 semiconductors with no atom heavier than tellurium, r²SCAN's split-off energies were typically 5% under the measured ones (in Carrier and Wei, arXiv:cond-mat/0403409), while its gaps are usually too narrow, and its spin splittings have had only one test against measurement (Sakano et al., arXiv:1205.3005)."}, "notes": ["The bands, and so the gap, were made self-consistent with spin–orbit coupling, with no atom moved.", "The crystal has an inversion, which with time reversal keeps every level twofold, so no band's spins are split.", "The remaining notes are on the crystal's structure and ground state.", "Without spin–orbit coupling, the gap in r²SCAN+rVV10 of a compound of Pb, Bi or Po can be far wider than the real one, as it is in PbTe and Bi₂Te₃.", "With spin–orbit coupling a gap in r²SCAN+rVV10 is usually too narrow, so it needn't be nearer the real one than the gap without."], "structure": {"cell": {"a": 4.681, "c": 13.278}, "sites": [["Sr", "1a", 0, 0, 0], ["Sr", "2h", 0.5, 0.5, 0.2517], ["Pb", "1b", 0, 0, 0.5], ["Te", "1c", 0.5, 0.5, 0], ["Te", "1d", 0.5, 0.5, 0.5], ["Te", "2g", 0, 0, 0.2523]], "relaxed_in": "r²SCAN+rVV10", "starting_structure": "a calculated one, made by putting other elements into a structure from the Materials Project or the Crystallography Open Database and relaxing it with the learned potential PET-OMat"}, "values": {"r²SCAN_gap_without_the_coupling_eV": 1.68, "r²SCAN_gap_with_the_coupling_eV": 1.0, "valence_top_at": "X", "conduction_bottom_at": "X", "valence_spin_splitting_meV": 0, "valence_spin_splitting_coefficient_α_eV_Å": 0, "conduction_spin_splitting_meV": 0, "conduction_spin_splitting_coefficient_α_eV_Å": 0}, "ground_state": {"method": "r²SCAN+rVV10", "program": "dft", "energy_above_hull_meV_per_atom": 8, "magnetic_order": "none"}, "notes_on_the_results": {"notes": ["Without the coupling, the conduction edge at X has three levels within 1.32 eV. With it, the second pair of levels there lies 1.21 eV higher than the first, and the third 2.02 eV higher. The closest fit to one threefold level has a split-off energy of 1.36 eV. That doesn't count as a value, since levels so far apart may be unrelated, and fit by chance.", "Without the coupling, the valence edge isn't a threefold level that lies clear of the other bands, so it gets no split-off energy."]}, "run_times": {"this_property": ["r²SCAN single point, 2 runs (8 atoms): 19 s (32 k-points) and 23 s (128 k-points) on 4 vCPUs (Intel Xeon).", "r²SCAN single point with band energies, 2 runs (8 atoms, 32 k-points): 24 s (bands at 42 k-points) and 24 s (bands at 24 k-points) on 4 vCPUs (Intel Xeon).", "r²SCAN+SOC single point with band energies (8 atoms, 32 k-points, with a search for the band edges over many further k-points): 15 s on 16 vCPUs (Intel Xeon).", "Together these used 10 vCPU-minutes."]}}